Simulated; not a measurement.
{"formula": "Ba3MgNp2O9", "space_group": "P-3m1", "property": "refractive index and optical absorption", "method": {"name": "r²SCAN by independent particles, moved to HSE06's gap, without excitons, local fields, phonons or spin–orbit coupling", "program": "dft", "known_error": "We have no test on magnets, and in our tests on 54 other crystals with direct gaps over 1.2 eV, it missed the refractive index measured below the gap by 3% on average."}, "notes": ["Spin–orbit coupling, which is left out, splits a partly filled f shell, and may change the gap and this spectrum markedly.", "The onsets share the error of HSE06's gap. We have no test on such magnets, and in our tests on four magnetic dioxides of actinides HSE06 missed the measured gap by 0.3 eV on average.", "The remaining notes are on the crystal's structure and ground state.", "A partly filled 5f shell has several states in r²SCAN, and a calculation can end in one that is up to 0.1 eV per atom above the lowest, with another gap and another ranking of the magnetic orders.", "The ground state's moments on neptunium are the spins alone, without the orbital moments that spin–orbit coupling brings. The real moments on neptunium, and their order, may be quite different, or they may vanish.", "r²SCAN puts the filled 5f levels of neptunium too high and the empty ones too low, so the real gap may be much wider than r²SCAN's, as it was by 1.5 to 2 eV in our tests of three dioxides.", "With spin–orbit coupling a gap in r²SCAN is usually too narrow, so it needn't be nearer the real one than the gap without.", "r²SCAN can choose the wrong magnetic order, or give one to a crystal that really has none."], "caution": "Some of these results are doubtful; see the notes after them.", "structure": {"cell": {"a": 6.013, "c": 7.404}, "sites": [["Ba", "1a", 0, 0, 0], ["Ba", "2d", "1/3", "2/3", 0.346], ["Mg", "1b", 0, 0, 0.5], ["Np", "2d", "1/3", "2/3", 0.8219], ["O", "3e", 0.5, 0, 0], ["O", "6i", 0.1668, 0.8332, 0.6657]], "relaxed_in": "r²SCAN", "starting_structure": "a calculated one from the Alexandria database"}, "values": {"refractive_index_at_long_wavelengths": 2.04, "electronic_permittivity": 4.17, "refractive_index_at_589_nm": 2.11, "refractive_index_at_589_nm_by_polarisation": {"across c": 2.1, "along c": 2.12}, "birefringence_at_long_wavelengths": 0.044, "birefringence_at_589_nm": 0.086, "abbe_number": null, "onset_of_direct_absorption_at_1_per_μm_eV": 2.65, "onset_above_band_gap_eV": 0.04, "onset_of_direct_absorption_at_10_per_μm_eV": 3.28, "direct_absorption_at_589_nm_per_μm": 0, "efficiency_of_an_ideal_solar_cell_0.5_μm_thick_by_direct_absorption_percent": 8.7}, "ground_state": {"method": "r²SCAN", "program": "dft", "energy_above_hull_meV_per_atom": 35, "magnetic_order": "antiferromagnetic", "kind_of_order_is_decided_in_this_method": false}, "notes_on_the_results": {"notes": ["Every transition is moved up by 1.94 eV, which makes the least direct gap 2.65 eV, as in HSE06. The band gap in HSE06 is 2.61 eV, and without phonons nothing is absorbed between the two.", "The transition across r²SCAN's least direct gap is weak: its Kane energy 2|p|²/m is 0.03 eV, as a mean over polarisations (0.04 across c and 0.00 along c). No transition at that point up to 3.0 eV higher has a mean Kane energy of 1 eV.", "Some polarisation reaches 1 per μm at 2.65 eV, and at 3.28 eV all of them do, a spread of 0.63 eV. By axis, it is first reached at 2.65 eV across c and 2.88 eV along c.", "Up to 10 eV, the mean ε₂, smoothed by 0.1 eV, has peaks of 0.71 at 3.3 eV and 5.7 at 9.7 eV.", "The mean index rises by 0.0956 from 656 to 486 nm, for an Abbe number of 11.6, which doesn't count, since the crystal absorbs at or near those wavelengths.", "Sunlight (AM1.5G) offers 4.9 mA/cm² above the band gap of 2.61 eV, of which a film 500 nm thick on a mirror, with no reflection at its front, absorbs 4.1. With only the radiative loss of a perfect absorber with that gap, a film's efficiency would be 8.7%. That is as uncertain as the absorption near the edge.", "The shift exceeds the gap that it corrects, so the strength of the absorption near the edge is uncertain. Where that absorption is strong, the index is uncertain too, even at long wavelengths. In a magnet one shift for all transitions is crude, and those within an ion's own shell, which colour many such crystals, are missing. Its magnetic order, with its orbitals, has less symmetry than the given structure, and so adds to any difference between polarisations. Domains, or warmth, would average that part out. With Np, spin–orbit coupling could lower the edge by anything from almost nothing to about 1.2 eV, and no value from this spectrum is corrected for that. If p, d or f levels of Np form a band edge, spin–orbit coupling mixes them, which can brighten a weak or forbidden transition, though not one that parity forbids, and can shrink the spread between polarisations. r²SCAN misplaces the f levels of Np, so the transitions from or to them are unreliable.", "The order of its spins splits polarisations that the given structure makes alike, so the spread of the onsets is unsure, and the birefringence may owe something to that order.", "The remaining notes are on the crystal's structure and ground state.", "The magnetic order is undecided, since the lowest states are too close to rank with confidence.", "In its magnetic order, a distortion strains the crystal by up to 0.6% and shifts atoms by up to 0.02 Å, which is averaged out in the structure that is given."]}, "run_times": {"this_property": ["HSE06 single point with band energies, 2 runs (30 atoms, 18 k-points, bands at 6 k-points, spin-polarised): 28 to 40 min each on 16 vCPUs (Intel Xeon).", "PBEsol+U single point, 2 runs (30 atoms, 8 k-points, spin-polarised): 83 s to 1.7 min each on 4 vCPUs (Intel Xeon).", "PBEsol+U search for the lowest filling of the orbitals (30 atoms, 8 k-points, spin-polarised, light settings): 9.2 min on 4 vCPUs (Intel Xeon).", "r²SCAN single point with independent-particle optics, 2 runs (30 atoms, 80 k-points, spin-polarised): 3.6 min (1 k-point for the optics, 118 empty bands) and 51 min (174 empty bands, k·p interpolation between the k-points) on 16 vCPUs (Intel Xeon).", "Together these used 34 vCPU-hours."]}}